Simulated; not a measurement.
{"formula": "MgCdZn2S4", "space_group": "I-42m", "property": "Raman spectrum", "method": {"name": "harmonic modes at Γ, from force constants, Born charges and Raman tensors by perturbation theory in r²SCAN, with Placzek's formula for a powder's areas at 532 nm and 300 K, off resonance", "program": "The DFT code, with our own scripts for the modes, their symmetries and their areas", "known_error": "In our tests on 40 insulators, half of 110 measured Raman lines were met within 1.4%, and nine in ten within 7%; the line of largest area was the one that is measured strongest in 8 of 10 crystals (whose spectra we took from memory), and no efficiency was set against a measured one."}, "notes": ["Strongest means of largest area. Widths aren't calculated, and a narrow line may stand taller.", "Only a few kinds of bond are examined in naming a mode's motion, so it may also stretch others.", "Stability away from Γ wasn't calculated.", "The remaining notes are on the crystal's structure and ground state.", "The gap in r²SCAN is typically 20 to 30% too narrow, by our tests."], "caution": "Some of these results are doubtful; see the notes after them.", "values": {"lines_allowed_by_symmetry": 14, "strongest_line_cm-1": 96, "strongest_line_percent_of_area": 24, "strongest_line_efficiency_1e-9_per_cm_per_sr": 41, "total_efficiency_1e-9_per_cm_per_sr": 170, "lines": [{"frequency_cm-1": 77, "symmetry": "E", "area_percent_of_strongest": 36, "kinetic_energy_and_motion": "Cd 48%, Zn 37%"}, {"frequency_cm-1": 96, "symmetry": "B2", "area_percent_of_strongest": 100, "kinetic_energy_and_motion": "Cd 56%, S 21%, Mg 16%"}, {"frequency_cm-1": 98, "symmetry": "B1", "area_percent_of_strongest": "<1", "kinetic_energy_and_motion": "Zn 90%"}, {"frequency_cm-1": 127, "symmetry": "E", "area_percent_of_strongest": 58, "kinetic_energy_and_motion": "Zn 56%, S 25%, Mg 17%"}, {"frequency_cm-1": 198, "symmetry": "E", "area_percent_of_strongest": 23, "kinetic_energy_and_motion": "Zn 44%, S 22%, Mg 18%"}, {"frequency_cm-1": 225, "symmetry": "B2", "area_percent_of_strongest": 47, "kinetic_energy_and_motion": "Zn 56%, S 23%, Mg 16%; stretches Zn–S"}, {"frequency_cm-1": 267, "symmetry": "E", "area_percent_of_strongest": 3, "kinetic_energy_and_motion": "S 72%, Zn 21%; stretches Zn–S"}, {"frequency_cm-1": 278, "symmetry": "B2", "area_percent_of_strongest": "<1", "kinetic_energy_and_motion": "S 76%"}, {"frequency_cm-1": 281, "symmetry": "A1", "area_percent_of_strongest": 41, "kinetic_energy_and_motion": "S 100%"}, {"frequency_cm-1": 287, "symmetry": "E", "area_percent_of_strongest": 14, "kinetic_energy_and_motion": "S 86%; stretches Zn–S"}, {"frequency_cm-1": 300, "symmetry": "B1", "area_percent_of_strongest": 21, "kinetic_energy_and_motion": "S 90%; stretches Zn–S"}, {"frequency_cm-1": 310, "symmetry": "A1", "area_percent_of_strongest": 68, "kinetic_energy_and_motion": "S 100%"}, {"frequency_cm-1": 344, "symmetry": "E", "area_percent_of_strongest": "<1", "kinetic_energy_and_motion": "Mg 51%, S 48%; stretches Mg–S"}, {"frequency_cm-1": 372, "symmetry": "B2", "area_percent_of_strongest": 2, "kinetic_energy_and_motion": "Mg 52%, S 48%; stretches Mg–S"}], "optical_modes_by_where_symmetry_allows_them": {"Raman": "2A1 + 2B1", "Raman and infrared": "4B2 + 6E", "neither Raman nor infrared": "A2"}, "mean_electronic_permittivity": 4.97}, "structure": {"cell": {"a": 5.55, "c": 11.262}, "sites": [["Mg", "2a", 0, 0, 0], ["Cd", "2b", 0, 0, 0.5], ["Zn", "4d", 0, 0.5, 0.25], ["S", "8i", 0.2425, 0.2425, 0.1347]], "relaxed_in": "r²SCAN", "starting_structure": "a calculated one from the Alexandria database"}, "ground_state": {"method": "r²SCAN", "program": "dft", "energy_above_hull_meV_per_atom": 25, "magnetic_order": "none"}, "notes_on_the_results": {"notes": ["The line at 310 cm⁻¹ is 68% as strong as the strongest, so the calculation's error could make them change places.", "In the vibration at 96 cm⁻¹, with the largest move of an atom taken as 0.1 Å, the first-order changes of length include −0.04 to +0.04 Å for Cd–S (2.53 Å long).", "With a least direct gap of only 2.61 eV in r²SCAN, the Raman strengths are rough, and in our test a gap of 1.2 eV gave ZnO the wrong strongest line. They grow fast as a gap narrows, so any error in the gap shows in them, and a laser of 2.33 eV that is near the real gap, or above it, gives other strengths, by resonance.", "Polar modes are given at their transverse frequencies, with only the Raman area that is scattered within about 15 cm⁻¹ of those. Their longitudinal and oblique waves scatter at other frequencies, up to 401 cm⁻¹, and are left out of the lines, the total and the shares."]}, "run_times": {"this_property": ["r²SCAN DFPT Γ-point phonons, permittivity and Born charges with their ground state (8 atoms, 5×5×5 k-mesh, further k-points of its own for the field's response): 40 s on 16 vCPUs (AMD EPYC).", "r²SCAN DFPT Raman tensors and χ⁽²⁾ with their ground state (8 atoms, 4×4×4 k-mesh, 6×6×6 k-mesh for the density and further k-points of its own for the field's response): 84 s on 16 vCPUs (AMD EPYC).", "Together these used 33 vCPU-minutes."]}}